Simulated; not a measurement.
{"formula": "Ni5Rh4Cu", "space_group": "C2/m", "property": "electric field gradients and quadrupole couplings", "method": {"name": "r²SCAN", "program": "our DFT code", "known_error": "In our tests on 74 crystals, none a known magnet or with a U, 83 quadrupole couplings lay typically 10% from the measured ones, but small ones can be far off, and in four salts with nearly degenerate d orbitals Fe's Mössbauer splittings were mostly 1.6 to 3 times too large."}, "notes": ["The gradients are for atoms at rest. Vzz is the tensor's principal value of largest size. A coupling is the size of eQVzz/h, for the isotope's tabulated quadrupole moment Q (Stone, IAEA, INDC(NDS)-0833, 2021). A site's number counts its element's sites in the structure's order.", "The gradients are those of the magnetic state, whose order, uneven filling of the orbitals or slight distortion can give a site a gradient or an asymmetry that the structure's symmetry forbids. Where it makes a site's atoms differ, the largest is given. An NQR line leaves out the hyperfine field of that order, which would split it.", "The remaining notes are on the crystal's structure and ground state.", "r²SCAN can give a metal moments that are too large, or that the real one lacks, and can choose the wrong order."], "caution": "Some of these results are doubtful; see the notes after them.", "structure": {"cell": {"a": 13.128, "b": 3.662, "c": 5.174, "beta": 101.99}, "sites": [["Ni", "2a", 0, 0, 0], ["Ni", "4i", 0.1969, 0, 0.098], ["Ni", "4i", 0.4002, 0, 0.7048], ["Rh", "4i", 0.2, 0, 0.6012], ["Rh", "4i", 0.4022, 0, 0.1924], ["Cu", "2c", 0, 0, 0.5]], "relaxed_in": "r²SCAN", "starting_structure": "a calculated one from the Alexandria database"}, "values": {"sites": {"Ni1": {"Vzz_1e21_V_per_m2": 2.31, "asymmetry": 0.87, "isotope": "61Ni", "quadrupole_coupling_size_MHz": 9.04, "highest_NQR_line_MHz": 5.06}, "Ni2": {"Vzz_1e21_V_per_m2": -2.16, "asymmetry": 0.28, "isotope": "61Ni", "quadrupole_coupling_size_MHz": 8.45, "highest_NQR_line_MHz": 4.28}, "Ni3": {"Vzz_1e21_V_per_m2": 1.14, "asymmetry": 0.8, "isotope": "61Ni", "quadrupole_coupling_size_MHz": 4.47, "highest_NQR_line_MHz": 2.46}, "Rh1": {"Vzz_1e21_V_per_m2": -1.43, "asymmetry": 0.12}, "Rh2": {"Vzz_1e21_V_per_m2": -1.18, "asymmetry": 0.37}, "Cu": {"Vzz_1e21_V_per_m2": -0.11, "asymmetry": 0.98, "isotope": "63Cu", "quadrupole_coupling_size_MHz": 0.565, "highest_NQR_line_MHz": 0.325}}}, "ground_state": {"method": "r²SCAN", "program": "our DFT code", "energy_above_hull_meV_per_atom": 51, "magnetic_order": "ferromagnetic"}, "notes_on_the_results": {"notes": ["At Cu, a coarser mesh of k-points changes the gradient by 9%.", "By Löwdin's projections, Cu's d orbitals hold 9.70 electrons, and dxy + dx²−y² − (dxz + dyz)/2 − dz² is +0.02, with z along the axis of Vzz. These counts move charge from anions to cations, so they compare only between sites with like neighbours, and to about 0.03 electron. A positive imbalance makes Vzz more positive, but uneven p orbitals, which aren't counted, often outweigh it.", "The gradient at Ni1, Ni2 and Ni3 is less sure than the known error says. In our repeats of gradients over 0.3 × 10²¹ V/m² that passed our other checks, our DFT code's and VASP's sizes differed by over a quarter at 17 of 48 sites of Ni and 12 of 44 of Ir, against 4% of all others.", "At Ni1, Ni2, Ni3, Rh1 and Rh2, a coarser mesh of k-points may change the gradient by up to a quarter, or by 0.04 × 10²¹ V/m² where it is small.", "Where the asymmetry is near 1, Vzz's sign and axis say little.", "The remaining notes are on the crystal's structure and ground state.", "The ground state leaves out spin–orbit coupling, which is strong on Rh, and can change or remove the moments, and with them the order and any gap."]}, "run_times": {"this_property": ["Our DFT code, r²SCAN single point with electric field gradients, 2 runs (10 atoms, spin-polarised): 3.8 min (1,600 k-points) and 6.9 min (3,600 k-points) on 16 vCPUs (Intel Xeon).", "Our DFT code, r²SCAN single point (10 atoms, 768 k-points, spin-polarised): 3.4 min on 16 vCPUs (Intel Xeon).", "Together these used 3.7 vCPU-hours."]}}